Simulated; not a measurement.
{"formula": "KTi2Br6", "space_group": "C2/m", "property": "Bader charges", "method": {"name": "r²SCAN+U+rVV10 (U = 1.4 eV on Ti), with Bader's analysis of the density", "program": "our DFT code", "known_error": "In our tests on over 100 crystals, our DFT code's and VASP's mean charges of an element differed by 0.01 e in the median, and by about 0.3 e at most, in perchlorates, where our DFT code's match a calculation with all the electrons."}, "notes": ["A Bader charge is not an oxidation state: in a salt it's usually smaller, and in an alloy it also counts how the atoms share the space.", "Our own script averages the atoms' charges, and gives any maximum of the density on a bond between two like atoms of a non-metal or metalloid to those atoms.", "The remaining notes are on the crystal's structure and ground state.", "In our tests on five chlorides and bromides, the gap in r²SCAN with a U was up to 1.5 eV too narrow.", "r²SCAN+U+rVV10 can choose the wrong magnetic order, or give one to a crystal that really has none.", "With a U, an order of the d orbitals can distort a crystal far more than it really does."], "caution": "The crystal's structure or ground state is in some doubt; see the notes after the results.", "structure": {"cell": {"a": 6.793, "b": 11.47, "c": 7.301, "beta": 90.41}, "sites": [["K", "2a", 0, 0, 0], ["Ti", "4h", 0, 0.341, 0.5], ["Br", "4i", 0.3705, 0, 0.7253], ["Br", "8j", 0.173, 0.1761, 0.2997]], "relaxed_in": "r²SCAN+U+rVV10 (U = 1.4 eV on Ti)", "starting_structure": "a calculated one from the Alexandria database"}, "values": {"mean_charges_e": {"K": 0.86, "Ti": 1.67, "Br": -0.7}, "mean_basin_volumes_Å3": {"K": 22.1, "Ti": 11.3, "Br": 38.2}}, "ground_state": {"method": "r²SCAN+U+rVV10", "program": "our DFT code", "energy_above_hull_meV_per_atom": 20, "magnetic_order": "ferromagnetic", "kind_of_order_is_decided_in_this_method": false}, "notes_on_the_results": {"notes": ["The basins leave out 4% of the cell, where the density is under 0.001 electrons per bohr³.", "The remaining notes are on the crystal's structure and ground state.", "The crystal's relaxation began in space group P-31m with 9 atoms in the primitive cell, and didn't keep that symmetry.", "The magnetic order is undecided, since the lowest states are too close to rank with confidence."]}, "run_times": {"this_property": ["Our DFT code, r²SCAN+U+rVV10 single point with Bader charges (9 atoms, 192 k-points, spin-polarised): 41 s on 16 vCPUs (Intel Xeon)."]}}